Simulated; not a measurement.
{"formula": "Th3Bi4", "space_group": "I-43d", "property": "lattice thermal conductivity", "of": {"temperature_K": 600}, "method": {"name": "the phonons' Boltzmann equation with three-phonon, four-phonon and isotope scattering, and wave-like tunnelling between branches, on forces from r²SCAN+rVV10", "program": "The DFT code, phono3py 4.13 and FourPhonon 1.3, with our own scripts for the force constants", "known_error": "In our test of r²SCAN near 300 K on 44 crystals that are bonded in three dimensions, it lay typically 13% above single crystals' measured values and 50% above polycrystals', and one in ten was off by a factor of 2."}, "notes": ["The conductivity is a mean over directions, for the perfect lattice as it is at 0 K, whether or not that survives to this temperature.", "The force constants were fitted to the forces in 56 randomly displaced supercells, without the long-range forces of Born charges, for which the crystal's gap in r²SCAN+rVV10 is too narrow.", "The strongest bonds set the cubic forces' share, which says little of a loosely held atom.", "The carriers' medians are weighted by the heat that each mode carries, and that of the free path needn't be the product of the other two. These medians follow whichever modes still carry the heat, so more scattering can raise them.", "Branches are counted from the lowest at each wavevector.", "The phonons' mesh has 729 wavevectors, and a listed mode's share of the heat is that of all its equivalent wavevectors together. The modes nearest Γ also stand for the longer waves that the mesh misses, so their shares, and those of the lowest frequencies, depend on the mesh.", "Tunnelling between branches is in the conductivity, and is left out of the shares of the heat and of the medians.", "Wavevectors q are in the reciprocal axes of the conventional cell.", "The vibrations are calculated without spin–orbit coupling, which can shift them with such heavy atoms.", "The remaining notes are on the crystal's structure and ground state.", "Without spin–orbit coupling, the gap in r²SCAN+rVV10 of a compound of Pb, Bi or Po can be far wider than the real one, as it is in PbTe and Bi₂Te₃.", "With spin–orbit coupling a gap in r²SCAN+rVV10 is usually too narrow, so it needn't be nearer the real one than the gap without."], "structure": {"cell": {"a": 9.616}, "sites": [["Th", "12a", 0.375, 0, 0.25], ["Bi", "16c", 0.0791, 0.0791, 0.0791]], "relaxed_in": "r²SCAN+rVV10", "starting_structure": "a calculated one from the Materials Project"}, "values": {"conductivity_W_per_m_K": 1.2, "isotopically_pure_conductivity_W_per_m_K": 1.2, "conductivity_in_100_nm_grains_W_per_m_K": 1.1, "frequency_below_which_heat_is_carried_in_100_nm_grains_cm-1": {"50%": 46, "90%": 94}, "percent_of_heat_by_the_lowest_three_branches_in_100_nm_grains": 55, "lattice_thermal_diffusivity_mm2_per_s": 0.96, "isochoric_heat_capacity_MJ_per_m3_K": 1.3, "heat_carriers": {"median_free_path_nm": 10, "median_speed_km_per_s": 1.6, "median_lifetime_ps": 7.0, "percent_of_heat_capacity_that_carries_half_the_heat": 2.1}, "frequency_below_which_heat_is_carried_cm-1": {"50%": 40, "90%": 92}, "percent_of_heat_by_frequency_cm-1": {"0 to 20": 22, "20 to 40": 28, "40 to 60": 21, "60 to 80": 15, "80 to 100": 9, "100 to 120": 5}, "percent_of_heat_by_branch": {"1": 20, "2": 15, "3": 26, "4": 2, "5": 2, "6": 1, "7 to 42": 34}, "modes_that_carry_the_most_heat": [{"branch": 3, "at": "q = (1/9, 1/9, 0)", "equivalent_wavevectors": 12, "frequency_cm-1": 18, "speed_km_per_s": 3.3, "lifetime_ps": 27, "percent_of_heat": 7.9}, {"branch": 3, "at": "q = (2/9, 1/9, 1/9)", "equivalent_wavevectors": 24, "frequency_cm-1": 31, "speed_km_per_s": 3.2, "lifetime_ps": 12, "percent_of_heat": 4.9}, {"branch": 1, "at": "q = (1/9, 1/9, 0)", "equivalent_wavevectors": 12, "frequency_cm-1": 10, "speed_km_per_s": 1.8, "lifetime_ps": 57, "percent_of_heat": 4.7}, {"branch": 3, "at": "q = (1/3, 2/9, 1/9)", "equivalent_wavevectors": 48, "frequency_cm-1": 46, "speed_km_per_s": 2.7, "lifetime_ps": 7.9, "percent_of_heat": 3.9}, {"branch": 3, "at": "q = (1/3, 1/9, 0)", "equivalent_wavevectors": 24, "frequency_cm-1": 41, "speed_km_per_s": 3.1, "lifetime_ps": 8.5, "percent_of_heat": 2.9}, {"branch": 2, "at": "q = (1/9, 1/9, 0)", "equivalent_wavevectors": 12, "frequency_cm-1": 11, "speed_km_per_s": 2.0, "lifetime_ps": 25, "percent_of_heat": 2.7}, {"branch": 3, "at": "q = (2/9, 2/9, 0)", "equivalent_wavevectors": 12, "frequency_cm-1": 36, "speed_km_per_s": 3.1, "lifetime_ps": 11, "percent_of_heat": 1.9}, {"branch": 1, "at": "q = (2/9, 1/9, 1/9)", "equivalent_wavevectors": 24, "frequency_cm-1": 17, "speed_km_per_s": 1.8, "lifetime_ps": 16, "percent_of_heat": 1.9}], "heat_capacity_weighted_anharmonic_linewidth_percent_of_frequency": 1.8, "cubic_forces_at_classical_thermal_displacements_percent_of_harmonic": 22, "four_phonon_percent_of_heat_carrying_phonons_scattering": 10, "tunnelling_percent_of_conductivity": 18}, "ground_state": {"method": "r²SCAN+rVV10", "program": "dft", "energy_above_hull_meV_per_atom": 0, "magnetic_order": "none"}, "notes_on_the_results": {"notes": ["The conductivity would be 11% higher without four-phonon scattering, and unchanged in the relaxation-time approximation.", "Our own correction for the longest sound waves, which phono3py's mesh samples poorly, gives 7% of the conductivity.", "The grains' walls are taken to scatter every phonon. The conductivity in grains includes 0.22 W/(m K) of tunnelling, which was calculated again with the walls' scattering added to the modes' widths.", "Tunnelling isn't calculated again for the mean values without four-phonon scattering and with one isotope of each element, but is held at 0.22 W/(m K).", "By the fitted force constants, the lowest optical mode at Γ is 57 cm⁻¹, with 63% of its kinetic energy on Bi and 37% on Th; and the lowest mode of the waves that double the cell, at N, is 39 cm⁻¹, moving the atoms mostly across the wavevector, with 54% of its kinetic energy on Bi and 46% on Th. Under 40 cm⁻¹ the fit can be off by tens of cm⁻¹, and can hide a weak instability. A mode can be low because its atoms are heavy, so these shares needn't show which atom is held most loosely.", "A separate calculation of its harmonic spectrum, by frozen waves, found no imaginary mode at its own wavevectors.", "The remaining notes are on the crystal's structure and ground state.", "Spin–orbit coupling takes the ground state's density of states at the Fermi level from 0.00 to 0.03 per eV per atom."]}, "run_times": {"this_property": ["Drawing of randomly displaced supercells: 1 s on 4 vCPUs (AMD EPYC).", "r²SCAN+rVV10 single point, 60 runs: from 27 s (42 atoms, 18 k-points) to 4.8 min (70 atoms, 36 k-points) on 16 vCPUs (AMD EPYC), summing to 78 min.", "phono3py and FourPhonon, phonon Boltzmann transport with three-phonon scattering and randomly sampled four-phonon processes, after a fit of force constants to given forces (14 atoms, 729 three-phonon q-points): 2.5 min on 16 vCPUs (AMD EPYC).", "Together these used 21 vCPU-hours."]}}